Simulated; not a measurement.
{"formula": "Na3BaSr2BiSb2", "space_group": "Amm2", "property": "Bader charges", "method": {"name": "r²SCAN+rVV10, with Bader's analysis of the density", "program": "our DFT code", "known_error": "In our tests on over 100 crystals, our DFT code's and VASP's mean charges of an element differed by 0.01 e in the median, and by about 0.3 e at most, in perchlorates, where our DFT code's match a calculation with all the electrons."}, "notes": ["A Bader charge is not an oxidation state: in a salt it's usually smaller, and in an alloy it also counts how the atoms share the space.", "Our own script averages the atoms' charges, and gives any maximum of the density on a bond between two like atoms of a non-metal or metalloid to those atoms.", "The values leave out spin–orbit coupling.", "The remaining notes are on the crystal's structure and ground state.", "Without spin–orbit coupling, the gap in r²SCAN+rVV10 of a compound of Pb, Bi or Po can be far wider than the real one, as it is in PbTe and Bi₂Te₃.", "With spin–orbit coupling a gap in r²SCAN+rVV10 is usually too narrow, so it needn't be nearer the real one than the gap without."], "values": {"mean_charges_e": {"Na": 0.77, "Ba": 1.23, "Sr": 1.38, "Bi": -2.12, "Sb": -2.09}, "mean_basin_volumes_Å3": {"Na": 10.7, "Ba": 31.6, "Sr": 23.4, "Bi": 67.4, "Sb": 59.7}}, "structure": {"cell": {"a": 4.939, "b": 14.58, "c": 8.256}, "sites": [["Na", "2a", 0, 0, 0], ["Na", "4d", 0, 0.122, 0.3647], ["Ba", "2b", 0.5, 0, 0.6703], ["Sr", "4e", 0.5, 0.2102, 0.0359], ["Bi", "2b", 0.5, 0, 0.2371], ["Sb", "4d", 0, 0.1712, 0.7468]], "relaxed_in": "r²SCAN+rVV10", "starting_structure": "a calculated one from the Open Quantum Materials Database"}, "ground_state": {"method": "r²SCAN+rVV10", "program": "our DFT code", "energy_above_hull_meV_per_atom": 3, "magnetic_order": "none"}, "run_times": {"this_property": ["Our DFT code, r²SCAN+rVV10 single point with Bader charges (9 atoms, 144 k-points): 51 s on 4 vCPUs (Intel Xeon)."]}}